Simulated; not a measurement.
{"film": "hydrogenated amorphous silicon nitride (SiN:H) with 20% H", "guest": "Nb", "charge": "0", "method": "Plane-wave PAW DFT in our DFT code, at Γ, in fixed periodic cells with one added atom of the guest. Many starts were proposed by a learned potential, and r²SCAN found every structure here, with a cutoff of 330 eV, coarse grids and a held total spin. Energies are single points at those structures, with a free spin and the program's search for lower electronic states, in r²SCAN, r²SCAN+rVV10 and PBEsol at 570 eV, and in HSE06 and DD-PBE0 at 510 eV. (The cutoffs are smooth, and the program's warnings quote their upper ends, 10% higher.) Another method may prefer another site, spin or path than r²SCAN's. DD-PBE0 is PBE0 with 1/ε∞ of exact exchange, here 0.28. A full shell with a wide gap was tested for a magnetic state only in r²SCAN. There is no spin–orbit coupling, and no thermal or zero-point term. A cell's highest filled and lowest empty Kohn–Sham levels are given where they lie at the guest, shifted for its images, which can put them outside the gap.", "cells": "The film is modelled by 5 periodic cells, with no surface, which were chosen from 12 for a low energy and a wide gap. Each was built from chosen groups, with no dangling bond, by Wooten, Winer and Weaire's bond switching on our own rough springs, at a chosen 2.5 g/cm³, so its chemistry is assumed, and a deposited film has more defects. The learned potential PET-MAD-S 1.6 then relaxed each, with or without a brief anneal, and kept whichever of 40 or more local disturbances lowered it, and r²SCAN+rVV10 relaxed it to zero stress. This record uses 4 of them. Once relaxed, the fourth has one twofold N.", "check_against_measurements": "This film and charge haven't been checked. In the method's main check, which it missed, singly charged ions' barriers in SiO₂ and As₂Se₃ were about a quarter too low. Six looser comparisons were from 56% too low to 31% too high, and four disputed or doubtful measurements were missed by factors of 2 to 9.", "known_errors": "Cells' barriers scatter by a median 21% of their mean. A missed chain leaves a barrier too high, and a missed site too low. Searched twice as hard from another seed, 11 barriers under 2.8 eV moved by a mean of 7% (37% at worst). Higher ones are usually too high: 11 moved by a mean of 12% (39% at worst), mostly downwards. The RPA, at r²SCAN's structures, differed from 113 full shells' barriers by a mean of 4%, and VASP's r²SCAN from 14 barriers by 1%. In cells four times as large, 9 barriers at charge +1 moved by a mean of 1.4%, and 3 other saddles weren't found again. Real films have rarer and deeper traps, and other defects, than a few small cells do.", "film_alone": {"atoms_in_a_cell": {"Si": 44, "N": 62, "H": 26}, "density_g_per_cm3": 2.55, "r²SCAN_permittivity_at_Γ_as_a_median_of_three_cells": {"static": 6.71, "optical": 3.53}, "gap_at_Γ_eV": {"r²SCAN": 4.3, "r²SCAN+rVV10": 4.19, "PBEsol": 3.71, "HSE06": 5.17, "DD-PBE0": 6.19}, "flaws_summed_over_these_cells": {"N with 4 bonds": 1, "N with 2 bonds": 1}}, "definitions": "A cell's barrier is the highest top on the lowest chain of hops found that takes the guest from its lowest site to a site at least 10 Å away, and counts from the lowest site. The search, in r²SCAN, pulled the guest from the low sites in many directions, ran elastic bands between some of them, converged the saddles that mattered, and relaxed to both sides of each. The other methods were run only at the first site and r²SCAN's one or two highest tops, so they can miss their own highest. It's that atom's own barrier, with no field and no other defect. The charge is the whole cell's, and the barrier has no correction for its images. The film's strain energy is that of its atoms as they stand, with the guest taken away, over the untouched film. Its lasting change compares the last site with the first, each emptied and relaxed. Two of the film's atoms count as bonded up to 0.33 Å over their covalent radii's sum, unless both are Si, Ge, B or P and they share two or more N, O or C neighbours. A bond is listed as broken or made only if their distance also changes by over 0.5 Å, and a metal's contacts with metals, Si or Ge aren't listed.", "this_charge's_mean_energy_over_the_stablest_at_mid-gap_eV": {"r²SCAN": 0.0, "HSE06": 0.0}, "mean_barrier_eV": {"r²SCAN": 4.17, "r²SCAN+rVV10": 4.18, "PBEsol": 4.03, "HSE06": 4.17, "DD-PBE0": 4.19}, "methods_spread_percent_of_r²SCAN's": 4, "methods_agree_on_the_cells'_order": true, "rates": {"about": "log₁₀ of the rate a second of such a move, from each method's mean barrier, with an assumed prefactor of 10¹³ a second, no field, and the film and the charge unchanged. An error of 0.2 eV is 1.5 powers of ten at 400 °C.", "100 °C": {"r²SCAN": -43.3, "r²SCAN+rVV10": -43.5, "PBEsol": -41.4, "HSE06": -43.3, "DD-PBE0": -43.6, "r²SCAN's_slowest_and_fastest_cells": [-57.7, -31.4]}, "400 °C": {"r²SCAN": -18.2, "r²SCAN+rVV10": -18.3, "PBEsol": -17.2, "HSE06": -18.2, "DD-PBE0": -18.4, "r²SCAN's_slowest_and_fastest_cells": [-26.2, -11.6]}}, "by_cell": {"cell 1": {"search": "12 paths that a learned potential proposed, 1007 pulls (410 of them drawing together atoms of the film that had lost a bond) and 24 bands met 575 sites and 115 converged saddles, in 44,086 force calls, of which the last 7,210 gained little or nothing. It had gone on from a lower site that was found after it first ended.", "barrier_eV": {"r²SCAN": 4.24, "r²SCAN+rVV10": 4.33, "PBEsol": 3.88, "HSE06": 3.97, "DD-PBE0": 3.97}, "r²SCAN": {"lowest_site": {"film's_bonds_changed": {"broken": {"Si–N": 1, "N–H": 2}, "made": {"Si–H": 1}}, "neighbours_Å": "H 1.73, N 2.09, N 2.23, N 2.39, N 2.39, N 2.50, N 2.53, Si 2.71", "guest's_Bader_charge_e": 2.07, "cell's_moment_μB": 1.0, "guest's_Hirshfeld_moment_μB": 0.82, "highest_filled_level": {"over_the_film's_valence_edge_eV": 0.86, "share_on_the_guest": 0.61}, "lowest_empty_level": {"over_the_film's_valence_edge_eV": 2.56, "share_on_the_guest": 0.57}, "film's_strain_energy_eV": 9.84, "atoms_within_3.6_Å_of_the_guest_xyz": "H -0.34 -0.52 -1.62; N 1.65 -1.27 -0.11; N -2.13 0.63 -0.06; N -0.29 2.14 -1.02; N 1.90 1.45 0.10; N -0.43 -2.20 1.10; N -0.14 1.74 1.83; Si 0.60 2.59 0.47; Si 0.81 -2.75 -0.06; Si -2.01 2.26 -0.49; H 1.88 0.68 -2.46; Si -0.27 -1.67 2.78; N 1.11 -0.67 3.01; H 0.05 -3.05 -1.28; H -1.54 -1.50 -2.52; Si 2.85 1.09 -1.43; Si 0.85 1.04 3.15; N -1.69 -0.63 2.94; Si 3.35 -1.13 0.18"}, "highest_top": {"distance_from_the_lowest_site_Å": 5.4, "film's_bonds_changed_since_then": {"broken": {"Si–H": 3}, "made": {"Si–Si": 1, "Si–H": 1, "Si–N": 1, "N–H": 2}}, "neighbours_Å": "H 1.79, H 1.79, N 2.32, N 2.35, Si 2.41, N 2.61, N 2.90", "guest's_Bader_charge_e": 1.36, "cell's_moment_μB": 1.0, "guest's_Hirshfeld_moment_μB": 0.95, "highest_filled_level": {"over_the_film's_valence_edge_eV": 1.71, "share_on_the_guest": 0.36}, "lowest_empty_level": {"over_the_film's_valence_edge_eV": 3.49, "share_on_the_guest": 0.41}, "film's_strain_energy_eV": 6.57, "atoms_within_3.6_Å_of_the_guest_xyz": "H -0.80 -0.35 1.57; H 0.20 1.33 1.18; N 2.20 -0.11 0.73; N 1.22 1.67 -1.11; Si 1.89 -1.42 -0.47; N 0.72 -2.47 0.45; N 1.18 -0.68 -2.56; H 0.80 -2.39 1.46; H 0.84 2.61 -1.05; Si 2.67 1.27 -0.19; N -2.68 1.21 0.59; H -2.14 -1.91 -1.02; Si 1.34 1.05 -2.78; Si -0.01 1.55 2.87; H -1.29 2.88 -0.93; N -2.19 -2.50 -0.19; Si -2.56 2.10 -0.90; N 1.08 0.13 3.27; Si -0.72 -3.38 -0.01; Si 2.49 -0.35 2.42"}, "hops": [{"top_eV": 3.29, "neighbours_at_the_top_Å": "H 1.79, H 1.95, N 1.96, N 2.33, N 2.39", "next_site_eV": 1.39, "neighbours_there_Å": "H 1.74, N 1.99, N 2.41, Si 2.43, N 2.44", "guest_moves_Å": 1.6, "film's_largest_move_Å": 2.6}, {"top_eV": 4.09, "neighbours_at_the_top_Å": "N 2.08, H 2.14, H 2.18, N 2.24, N 2.47, Si 2.48, N 2.58", "next_site_eV": 1.52, "neighbours_there_Å": "H 1.76, N 2.00, Si 2.43, N 2.49, Si 2.58", "guest_moves_Å": 1.2, "film's_largest_move_Å": 2.1, "lesser_sites_passed": 4}, {"top_eV": 2.41, "neighbours_at_the_top_Å": "H 1.80, N 2.02, N 2.26, Si 2.39, N 2.70, Si 2.79", "next_site_eV": 1.69, "neighbours_there_Å": "H 1.77, N 1.99, Si 2.42, N 2.47, Si 2.58", "guest_moves_Å": 0.1, "film's_largest_move_Å": 2.7, "lesser_sites_passed": 1}, {"top_eV": 4.24, "neighbours_at_the_top_Å": "H 1.79, H 1.79, N 2.32, N 2.35, Si 2.41, N 2.61, N 2.90", "next_site_eV": 2.78, "neighbours_there_Å": "H 1.73, H 1.75, N 2.08, N 2.33, N 2.60, N 2.64", "guest_moves_Å": 4.5, "film's_largest_move_Å": 5.1, "lesser_sites_passed": 7}, {"top_eV": 4.23, "neighbours_at_the_top_Å": "H 1.75, H 1.83, N 1.97, Si 2.29, N 2.36, H 2.46", "next_site_eV": 2.85, "neighbours_there_Å": "H 1.77, H 1.81, N 2.08, H 2.20, N 2.22, N 2.30, Si 2.46", "guest_moves_Å": 2.9, "film's_largest_move_Å": 5.1, "lesser_sites_passed": 5}, {"top_eV": 3.73, "top_is": "the highest point of a pull or a band, as no saddle converged", "neighbours_at_the_top_Å": "H 1.76, H 1.79, H 1.93, H 2.25, N 2.34, N 2.34, Si 2.63, N 2.68", "next_site_eV": 3.14, "neighbours_there_Å": "H 1.76, H 1.76, H 1.77, H 1.92, N 2.55, Si 2.59, N 2.82, N 2.86", "guest_moves_Å": 1.9, "film's_largest_move_Å": 2.1, "lesser_sites_passed": 4}], "film's_bonds_changed_at_the_end": {"broken": {"Si–H": 5}, "made": {"Si–H": 1, "Si–Si": 1, "Si–N": 1, "N–H": 2}}, "lasting_change_in_the_film_eV": -2.21}}, "cell 2": {"search": "11 paths that a learned potential proposed, 831 pulls (311 of them drawing together atoms of the film that had lost a bond) and 10 bands met 516 sites and 104 converged saddles, in 37,370 force calls, of which the last 824 gained little or nothing.", "barrier_eV": {"r²SCAN": 3.29, "r²SCAN+rVV10": 3.26, "PBEsol": 3.3, "HSE06": 3.35, "DD-PBE0": 3.35}, "r²SCAN": {"lowest_site": {"film's_bonds_changed": {"broken": {"Si–H": 1, "N–H": 3}, "made": {"Si–H": 1, "N–H": 1}}, "neighbours_Å": "H 1.78, H 1.79, N 2.04, N 2.17, N 2.20, N 2.53", "guest's_Bader_charge_e": 2.0, "cell's_moment_μB": 1.0, "guest's_Hirshfeld_moment_μB": 0.78, "highest_filled_level": {"over_the_film's_valence_edge_eV": 1.64, "share_on_the_guest": 0.56}, "lowest_empty_level": {"over_the_film's_valence_edge_eV": 3.09, "share_on_the_guest": 0.58}, "film's_strain_energy_eV": 9.64, "atoms_within_3.6_Å_of_the_guest_xyz": "H -1.12 -0.76 -1.16; H -0.55 1.02 -1.37; N -1.09 1.22 1.22; N 0.86 -1.99 -0.17; N 1.19 1.84 -0.26; N 0.69 -0.18 2.43; Si -0.08 1.43 2.60; N -1.19 -2.22 1.56; Si 0.91 1.99 -2.01; N 2.86 -0.13 -0.85; Si 2.52 -1.72 -0.28; H -1.92 0.40 -2.36; H 0.99 0.77 -2.85; Si 2.87 1.29 0.11; Si -0.26 -3.12 0.34; H -2.35 0.07 2.14; H -2.87 -1.38 -0.16; Si -0.04 -1.76 2.85; Si 0.72 3.25 0.68; Si -2.01 2.62 0.85; H 2.94 0.00 -1.86; Si 2.46 -0.33 2.47"}, "highest_top": {"distance_from_the_lowest_site_Å": 0.1, "film's_bonds_changed_since_then": {"broken": {"N–H": 1}, "made": {"N–H": 1}}, "neighbours_Å": "H 1.80, N 2.07, N 2.25, N 2.32, N 2.46, N 2.76, N 2.83", "guest's_Bader_charge_e": 1.77, "cell's_moment_μB": 1.0, "guest's_Hirshfeld_moment_μB": 1.47, "highest_filled_level": {"over_the_film's_valence_edge_eV": 1.3, "share_on_the_guest": 0.58}, "film's_strain_energy_eV": 10.51, "atoms_within_3.6_Å_of_the_guest_xyz": "H -1.15 -0.46 -1.31; N -1.16 1.30 1.12; N 1.01 1.96 -0.45; N 0.81 -2.12 -0.48; N 0.62 -0.07 2.38; H 0.63 -2.20 -1.48; N 2.60 -0.05 -0.94; N -1.19 -2.11 1.45; Si -0.15 1.54 2.49; Si 2.53 -1.67 -0.38; H -1.81 0.57 -2.40; Si 2.72 1.39 -0.01; Si -0.36 -3.13 0.29; H -2.90 -1.26 -0.27; H 0.75 0.97 -2.93; H -2.40 0.22 2.08; H 1.05 -1.03 -2.86; Si -0.10 -1.65 2.80; Si 0.91 2.23 -2.19; H 2.69 -0.01 -1.97; Si 2.38 -0.23 2.39; N 2.90 -1.40 1.26; Si 0.64 3.36 0.55; Si -2.06 2.70 0.76"}, "hops": [{"top_eV": 3.29, "neighbours_at_the_top_Å": "H 1.80, N 2.07, N 2.25, N 2.32, N 2.46, N 2.76, N 2.83", "next_site_eV": 1.01, "neighbours_there_Å": "H 1.74, H 1.74, N 2.04, N 2.30, N 2.35, N 2.45, N 2.72, N 2.95", "guest_moves_Å": 0.2, "film's_largest_move_Å": 3.8, "lesser_sites_passed": 1}, {"top_eV": 2.64, "neighbours_at_the_top_Å": "H 1.75, H 1.79, N 2.08, N 2.42, N 2.47, N 2.76", "next_site_eV": 1.43, "neighbours_there_Å": "H 1.73, H 1.77, N 2.13, N 2.26, N 2.38, N 2.59, N 2.67", "guest_moves_Å": 2.2, "film's_largest_move_Å": 1.9, "lesser_sites_passed": 2}, {"top_eV": 2.93, "neighbours_at_the_top_Å": "H 1.78, H 1.85, H 2.19, N 2.41, N 2.84, N 2.85", "next_site_eV": 1.7, "neighbours_there_Å": "H 1.74, H 1.75, N 2.24, H 2.27, N 2.35, Si 2.44, N 2.51", "guest_moves_Å": 4.6, "film's_largest_move_Å": 4.3, "lesser_sites_passed": 12}, {"top_eV": 3.05, "neighbours_at_the_top_Å": "H 1.75, H 1.86, H 1.96, N 2.63", "next_site_eV": 1.81, "neighbours_there_Å": "H 1.78, H 1.82, N 1.95, H 2.17, H 2.35, N 2.63", "guest_moves_Å": 2.4, "film's_largest_move_Å": 2.2, "lesser_sites_passed": 1}, {"top_eV": 3.18, "neighbours_at_the_top_Å": "H 1.76, N 2.04, N 2.23, N 2.23, N 2.86", "next_site_eV": 1.51, "neighbours_there_Å": "H 1.73, N 2.03, N 2.25, N 2.29, N 2.57", "guest_moves_Å": 5.2, "film's_largest_move_Å": 2.2, "lesser_sites_passed": 7}, {"top_eV": 2.54, "top_is": "the highest point of a pull or a band, as no saddle converged", "neighbours_at_the_top_Å": "H 1.75, N 2.06, N 2.18, N 2.29, N 2.40, N 2.92", "next_site_eV": 1.62, "neighbours_there_Å": "H 1.71, N 2.06, N 2.15, N 2.22, N 2.50, Si 2.50", "guest_moves_Å": 0.6, "film's_largest_move_Å": 2.2}], "film's_bonds_changed_at_the_end": {"broken": {"Si–H": 1, "Si–N": 2, "N–H": 1}, "made": {"Si–N": 1, "Si–H": 1, "N–H": 2}}, "lasting_change_in_the_film_eV": -1.48}}, "cell 3": {"search": "8 paths that a learned potential proposed, 595 pulls (213 of them drawing together atoms of the film that had lost a bond) and 12 bands met 376 sites and 55 converged saddles, in 28,480 force calls, of which the last 8,112 gained little or nothing.", "barrier_eV": {"r²SCAN": 3.94, "r²SCAN+rVV10": 3.97, "PBEsol": 3.73, "HSE06": 3.83, "DD-PBE0": 3.87}, "r²SCAN": {"lowest_site": {"film's_bonds_changed": {"broken": {"N–H": 2}}, "neighbours_Å": "H 1.76, H 1.77, N 2.10, N 2.26, N 2.34, N 2.39, N 2.47", "guest's_Bader_charge_e": 1.96, "cell's_moment_μB": 1.0, "guest's_Hirshfeld_moment_μB": 0.8, "highest_filled_level": {"over_the_film's_valence_edge_eV": 1.82, "share_on_the_guest": 0.61}, "lowest_empty_level": {"over_the_film's_valence_edge_eV": 3.35, "share_on_the_guest": 0.58}, "film's_strain_energy_eV": 9.41, "atoms_within_3.6_Å_of_the_guest_xyz": "H 0.74 -1.45 0.66; H -1.13 -0.90 1.02; N 0.80 1.92 -0.26; N 0.67 0.67 2.05; N -1.54 1.69 0.52; N 1.36 -0.40 -1.92; N -0.82 -1.92 -1.33; H -0.50 -2.54 -0.59; H -2.42 1.67 0.01; Si 2.48 1.65 -0.22; Si -0.45 3.04 0.00; Si 0.33 -1.65 -2.65; Si -0.13 -0.19 3.28; Si 1.41 1.16 -2.78; N 3.34 0.10 -0.02; Si -2.03 1.55 2.23; N -0.31 1.51 -3.11; H 2.00 -1.07 2.64; Si 3.10 -0.66 -1.51; Si 1.87 1.84 2.43; N -1.86 0.03 3.06"}, "highest_top": {"distance_from_the_lowest_site_Å": 3.8, "film's_bonds_changed_since_then": {"broken": {"Si–H": 1}, "made": {"N–H": 1}}, "neighbours_Å": "H 1.74, H 1.76, N 2.44, Si 2.51, N 2.58, N 2.60, N 2.72, Si 2.74", "guest's_Bader_charge_e": 1.48, "cell's_moment_μB": 1.0, "guest's_Hirshfeld_moment_μB": 0.81, "highest_filled_level": {"over_the_film's_valence_edge_eV": 0.94, "share_on_the_guest": 0.61}, "lowest_empty_level": {"over_the_film's_valence_edge_eV": 2.0, "share_on_the_guest": 0.62}, "film's_strain_energy_eV": 8.02, "atoms_within_3.6_Å_of_the_guest_xyz": "H -1.55 -0.60 0.52; H -0.15 -0.15 1.75; N 1.76 -1.25 -1.14; Si 0.05 -2.35 0.88; N 0.36 0.78 -2.43; N -0.43 2.56 0.08; H -0.52 2.42 1.09; N 2.34 1.30 -0.48; Si 1.96 0.30 -1.90; H -2.16 -0.92 -1.51; Si 1.37 2.81 -0.20; N 1.80 -2.25 1.29; H 1.32 0.77 2.77; Si 0.89 -2.56 -1.95; N 0.06 -3.30 -0.63; Si 2.98 -1.84 0.11; N -0.28 -1.87 -3.03"}, "hops": [{"top_eV": 3.94, "neighbours_at_the_top_Å": "H 1.74, H 1.76, N 2.44, Si 2.51, N 2.58, N 2.60, N 2.72, Si 2.74", "next_site_eV": 1.2, "neighbours_there_Å": "H 1.77, H 2.12, N 2.23, N 2.28, N 2.45, N 2.75", "guest_moves_Å": 6.7, "film's_largest_move_Å": 4.1, "lesser_sites_passed": 11}, {"top_eV": 1.73, "top_is": "the highest point of a pull or a band, as no saddle converged", "neighbours_at_the_top_Å": "N 2.19, H 2.21, N 2.26, N 2.30, H 2.51, N 2.56", "next_site_eV": 1.35, "neighbours_there_Å": "H 1.78, H 1.89, H 2.13, N 2.23, N 2.27, N 2.43, N 2.87", "guest_moves_Å": 0.2, "film's_largest_move_Å": 1.5}, {"top_eV": 2.46, "neighbours_at_the_top_Å": "H 1.81, H 2.04, N 2.25, N 2.31, N 2.44, Si 2.49, N 2.53, N 2.88", "next_site_eV": 1.72, "neighbours_there_Å": "H 1.71, N 2.19, N 2.33, H 2.34, N 2.52, N 2.61", "guest_moves_Å": 2.0, "film's_largest_move_Å": 1.7}, {"top_eV": 3.51, "neighbours_at_the_top_Å": "H 1.82, H 2.03, N 2.05, N 2.06, N 2.30", "next_site_eV": 0.04, "neighbours_there_Å": "H 1.76, H 1.81, H 1.84, H 2.12, N 2.27, N 2.35, N 2.78", "guest_moves_Å": 2.4, "film's_largest_move_Å": 2.5, "lesser_sites_passed": 5}, {"top_eV": 2.75, "top_is": "the highest point of a pull or a band, as no saddle converged", "neighbours_at_the_top_Å": "H 1.74, H 1.85, H 1.89, N 2.13, N 2.15, N 2.48", "next_site_eV": 0.64, "neighbours_there_Å": "H 1.74, H 1.85, N 2.09, N 2.20, Si 2.39, N 2.39, N 2.55", "guest_moves_Å": 1.7, "film's_largest_move_Å": 2.1, "lesser_sites_passed": 1}, {"top_eV": 2.29, "top_is": "the highest point of a pull or a band, as no saddle converged", "neighbours_at_the_top_Å": "H 1.72, N 2.21, N 2.28, N 2.56, N 2.61, N 2.83", "next_site_eV": 1.36, "neighbours_there_Å": "H 1.77, N 2.14, N 2.45, N 2.53, N 2.55, N 2.78", "guest_moves_Å": 2.7, "film's_largest_move_Å": 3.5, "lesser_sites_passed": 1}], "film's_bonds_changed_at_the_end": {"broken": {"Si–N": 4, "Si–H": 2}, "made": {"Si–N": 4, "Si–H": 2, "N–H": 1}}, "lasting_change_in_the_film_eV": -4.52}}, "cell 4": {"search": "953 pulls (343 of them drawing together atoms of the film that had lost a bond) and 38 bands met 543 sites and 56 converged saddles, in 46,925 force calls, of which the last 14,339 gained little or nothing.", "barrier_eV": {"r²SCAN": 5.23, "r²SCAN+rVV10": 5.14, "PBEsol": 5.2, "HSE06": 5.54, "DD-PBE0": 5.58}, "r²SCAN": {"lowest_site": {"film's_bonds_changed": {"broken": {"Si–N": 3, "Si–H": 1}, "made": {"Si–N": 2}}, "neighbours_Å": "H 1.80, N 2.08, N 2.39, N 2.45, N 2.46, Si 2.57, Si 2.70", "guest's_Bader_charge_e": 1.53, "cell's_moment_μB": 1.0, "guest's_Hirshfeld_moment_μB": 0.75, "highest_filled_level": {"over_the_film's_valence_edge_eV": 1.56, "share_on_the_guest": 0.58}, "lowest_empty_level": {"over_the_film's_valence_edge_eV": 3.25, "share_on_the_guest": 0.59}, "film's_strain_energy_eV": 5.63, "atoms_within_3.6_Å_of_the_guest_xyz": "H -0.73 -0.71 -1.48; N 1.36 1.53 0.37; N 0.37 0.38 2.33; N 0.60 -2.08 1.16; N -1.77 -1.37 1.02; Si 1.79 -0.92 -1.61; Si -0.32 1.72 -2.06; H -2.54 -1.31 0.35; Si 1.83 1.32 1.96; H 1.48 -2.48 0.90; Si 0.69 -1.26 2.69; Si -0.91 -2.86 0.81; Si 1.36 3.06 -0.21; N -0.06 3.24 -1.13; N 3.27 -0.11 -1.16; N -1.09 -3.30 -0.87"}, "highest_top": {"distance_from_the_lowest_site_Å": 7.2, "film's_bonds_changed_since_then": {"broken": {"Si–N": 3, "Si–H": 1}, "made": {"Si–N": 4, "Si–H": 1}}, "neighbours_Å": "H 1.82, N 2.08, N 2.23, N 2.38, N 2.77", "guest's_Bader_charge_e": 1.77, "cell's_moment_μB": 1.18, "guest's_Hirshfeld_moment_μB": 1.61, "lowest_empty_level": {"over_the_film's_valence_edge_eV": 2.34, "share_on_the_guest": 0.67}, "film's_strain_energy_eV": 9.24, "atoms_within_3.6_Å_of_the_guest_xyz": "H -1.42 -0.89 0.70; N 0.00 1.03 -1.80; N 2.17 -0.34 -0.40; N 1.05 -0.71 2.02; H 1.70 0.07 1.86; H -0.61 1.84 -1.80; N -2.14 1.76 0.10; H -1.72 -1.94 -1.02; H -2.67 0.95 0.42; Si 1.85 -2.10 0.77; H 0.92 2.59 -0.98; N -0.99 -2.36 -1.59; Si 2.27 -1.33 -1.82; Si 0.90 0.87 -3.24; N 1.98 -2.79 -0.94"}, "hops": [{"top_eV": 3.49, "neighbours_at_the_top_Å": "N 1.99, N 2.17, N 2.45, H 2.47, Si 2.50, N 2.62", "next_site_eV": 2.71, "neighbours_there_Å": "N 2.19, N 2.23, H 2.25, N 2.28, N 2.31, N 2.56, Si 2.56, Si 2.66", "guest_moves_Å": 3.3, "film's_largest_move_Å": 5.2, "lesser_sites_passed": 7}, {"top_eV": 3.85, "neighbours_at_the_top_Å": "N 2.08, N 2.22, H 2.28, N 2.35, N 2.44, Si 2.46, Si 2.54, Si 2.65", "next_site_eV": 3.11, "neighbours_there_Å": "H 2.04, N 2.07, N 2.08, H 2.22, Si 2.35, N 2.41, Si 2.67", "guest_moves_Å": 0.8, "film's_largest_move_Å": 2.8, "lesser_sites_passed": 1}, {"top_eV": 4.39, "neighbours_at_the_top_Å": "H 1.90, H 1.97, Si 2.29, N 2.37, N 2.38, N 2.44, Si 2.51", "next_site_eV": 2.21, "neighbours_there_Å": "N 1.97, N 2.04, Si 2.61, Si 2.74, N 2.79, N 2.80", "guest_moves_Å": 2.4, "film's_largest_move_Å": 1.3, "lesser_sites_passed": 2}, {"top_eV": 4.4, "neighbours_at_the_top_Å": "H 2.11, N 2.17, N 2.18, N 2.56, N 2.69", "next_site_eV": 3.42, "neighbours_there_Å": "H 1.81, N 1.99, N 2.04, Si 2.65, N 2.69, N 2.73", "guest_moves_Å": 0.1, "film's_largest_move_Å": 1.5, "lesser_sites_passed": 1}, {"top_eV": 4.57, "top_is": "the highest point of a pull or a band, as no saddle converged", "neighbours_at_the_top_Å": "H 1.73, N 2.05, N 2.27, Si 2.67, N 2.68", "next_site_eV": 3.74, "neighbours_there_Å": "H 1.79, N 1.97, N 2.01, Si 2.64", "guest_moves_Å": 1.6, "film's_largest_move_Å": 3.1, "lesser_sites_passed": 4}, {"top_eV": 5.23, "neighbours_at_the_top_Å": "H 1.82, N 2.08, N 2.23, N 2.38, N 2.77", "next_site_eV": 4.56, "neighbours_there_Å": "H 1.80, H 1.90, N 2.34, N 2.35, N 2.44, N 2.62, N 2.81", "guest_moves_Å": 5.0, "film's_largest_move_Å": 3.9, "lesser_sites_passed": 8}], "film's_bonds_changed_at_the_end": {"broken": {"Si–N": 2, "Si–H": 1}, "made": {"Si–N": 2, "Si–H": 1, "Si–Si": 1}}, "lasting_change_in_the_film_eV": 1.22}}}, "doubts": ["Some of these results are doubtful; see the notes after them."], "notes_on_the_results": {"doubts": ["In the single step over the highest top in cell 2, one of the film's atoms moves 3.9 Å, and the guest only 0.2 Å. That may be what frees the guest, or a lower chain may avoid it.", "The search in cell 2 was still finding lower chains or sites near its end.", "At the highest top in cell 4, in r²SCAN, r²SCAN+rVV10, PBEsol and HSE06, an electron lies in the film, away from the guest.", "At the highest top in cell 4, the state in PBEsol has a moment of about 2 μB, but the structure was found with 1.", "In cell 4 the guest leaves the film damaged, so a lower way probably exists, which may be a collective one."]}, "run_times": ["further relaxations at one charge, in r²SCAN at the searches' cutoff, in our DFT code, 4 runs (133 atoms): 154 to 176 s each on one H100.", "a stretch of the search for hops, in r²SCAN at the searches' cutoff, in our DFT code, 16 runs (133 atoms): 665 to 4,240 s each on one H100.", "searches for saddles and their ends with a learned potential, and not DFT, 10 runs (133 atoms): 616 to 1,019 s each on one shared H100.", "saddles from proposed paths, in r²SCAN at the searches' cutoff, in our DFT code, 4 runs (133 atoms): 368 to 641 s each on one H100.", "relaxations of the film with the guest taken out, in r²SCAN at the searches' cutoff, in our DFT code, 5 runs (132 atoms): 232 to 527 s each on 4 vCPUs (AMD EPYC 9755).", "single points in r²SCAN, with the search for lower states, in our DFT code, 17 runs (132 to 133 atoms): 179 to 1,535 s each on 8 vCPUs (AMD EPYC 9755).", "single points in r²SCAN, then r²SCAN+rVV10, then PBEsol, with the search for lower states, in our DFT code, 10 runs (133 atoms): 173 to 313 s each on 8 vCPUs (AMD EPYC 9755).", "single points in HSE06, then DD-PBE0, with the search for lower states, in our DFT code, 10 runs (133 atoms): 23 to 41 s each on one H100.", "bands that could complete a lower chain, in r²SCAN at the searches' cutoff, in our DFT code, 2 runs (133 atoms): 55 to 67 s each on one H100."]}